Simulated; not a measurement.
{"material": "amorphous Co₆₆B₃₄", "nominal_atomic_percent": {"B": 34.0, "Co": 66.0}, "how_its_cells_were_made": "The learned potential PET-OMat-S 1.0 cooled 4 melts of about 100 atoms (starting temperature 2300 to 2700 K) at 63 to 75 K/ps, with its pressure corrected to DFT's, to 45% of their starting temperature, and then to 300 K in a few ps. VASP, in r²SCAN at one k-point, with collinear spin from a ferromagnetic start, then relaxed each glass's atoms and volume at 0 K. So fast a quench leaves more disorder than a real glass has, and the composition may really crystallise or unmix.", "cell": "Number 2 of 4. One cell's values scatter about the glass's.", "atoms_in_the_cell": {"B": 34, "Co": 66}, "structure": {"method": "A learned potential's quench, relaxed in r²SCAN by VASP.", "cubic_cell_side_angstrom": 9.616, "positions_angstrom": {"B": [[5.04, 3.65, 6.75], [2.99, 2.12, 8.47], [8.44, 8.27, 9.16], [4.02, 9.45, 1.52], [9.34, 1.22, 8.53], [3.03, 6.69, 2.67], [9.58, 4.94, 7.69], [8.01, 2.0, 7.4], [2.22, 7.71, 8.77], [6.66, 5.87, 4.18], [0.66, 8.91, 1.65], [4.06, 6.75, 6.33], [7.28, 3.94, 0.35], [5.52, 3.32, 0.18], [0.61, 2.16, 2.17], [6.35, 6.11, 2.47], [7.93, 3.11, 4.6], [2.31, 3.64, 5.18], [4.5, 1.19, 5.22], [1.81, 5.99, 1.61], [7.85, 5.39, 1.38], [8.0, 7.45, 6.43], [2.43, 3.81, 9.55], [0.17, 5.31, 1.99], [0.38, 6.15, 4.35], [5.54, 0.09, 4.29], [5.34, 6.97, 9.42], [5.62, 9.35, 7.68], [7.34, 0.14, 4.02], [7.32, 9.4, 0.79], [5.45, 4.62, 3.43], [0.59, 0.26, 5.63], [7.27, 5.52, 7.07], [1.54, 8.67, 4.65]], "Co": [[3.4, 8.56, 3.4], [8.35, 1.27, 5.43], [2.16, 5.11, 3.69], [4.08, 3.87, 8.53], [8.96, 3.22, 8.7], [6.85, 7.66, 8.07], [3.85, 0.43, 7.14], [9.58, 4.04, 3.76], [5.45, 9.01, 0.1], [9.07, 8.21, 4.88], [2.54, 0.68, 5.07], [6.37, 4.27, 5.45], [2.35, 6.09, 7.57], [3.6, 4.88, 6.0], [0.97, 5.0, 5.87], [6.64, 3.63, 8.03], [6.32, 7.89, 3.68], [8.17, 1.86, 2.95], [6.04, 1.75, 6.61], [8.92, 3.53, 1.38], [7.04, 1.96, 0.64], [0.92, 5.21, 9.44], [8.01, 5.56, 8.96], [5.26, 5.69, 7.77], [8.59, 3.66, 6.38], [8.42, 6.43, 3.03], [2.12, 0.69, 1.87], [9.09, 0.88, 0.98], [7.36, 0.43, 8.49], [0.77, 9.05, 9.16], [2.41, 7.98, 1.12], [0.01, 7.0, 7.79], [7.29, 4.25, 3.04], [6.04, 0.32, 2.28], [2.34, 6.93, 5.15], [7.14, 7.35, 0.94], [1.09, 7.49, 3.09], [1.44, 1.14, 7.4], [6.22, 2.0, 4.26], [8.33, 8.82, 2.52], [4.12, 7.83, 7.97], [8.32, 5.82, 5.37], [4.48, 6.25, 4.11], [3.39, 5.98, 0.07], [3.85, 4.74, 2.08], [3.45, 2.53, 6.46], [9.04, 9.23, 7.14], [1.65, 3.63, 7.65], [6.82, 9.09, 5.98], [3.6, 2.4, 0.95], [4.19, 3.37, 4.28], [9.56, 7.12, 0.88], [3.08, 0.19, 9.3], [1.28, 2.06, 0.05], [2.1, 2.52, 3.5], [0.48, 0.49, 3.52], [4.78, 7.34, 1.77], [4.07, 1.28, 3.16], [4.41, 8.53, 5.5], [0.8, 2.41, 5.49], [5.1, 1.62, 8.76], [1.91, 8.5, 6.86], [5.81, 5.23, 0.72], [1.61, 3.88, 1.71], [5.53, 2.91, 2.16], [6.11, 6.79, 5.89]]}}, "density": {"method": "The volume that VASP's r²SCAN gave after the learned potential's quench.", "known_error": "Against 31 measured amorphous metals it was 3% high on average, and its root-mean-square error in a change was 9%.", "g_per_cm3": 7.95}}